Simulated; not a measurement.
{"formula": "MgCu2P4", "space_group": "Fddd", "property": "electric field gradients and quadrupole couplings", "method": {"name": "r²SCAN", "program": "dft", "known_error": "In our tests on 74 crystals, 83 quadrupole couplings of various elements lay typically 10% from the measured ones, and within 25% four times in five, though small ones can be far off."}, "notes": ["The gradients are for atoms at rest. Vzz is the tensor's principal value of largest size. A coupling is the size of eQVzz/h, for the isotope's tabulated quadrupole moment Q (Stone, IAEA, INDC(NDS)-0833, 2021)."], "caution": "Some of these results are doubtful; see the notes after them.", "structure": {"origin_choice": 2, "cell": {"a": 4.511, "b": 10.222, "c": 20.12}, "sites": [["Mg", "8a", 0.125, 0.125, 0.125], ["Cu", "16g", 0.125, 0.125, 0.4972], ["P", "32h", 0.0159, 0.2876, 0.5761]], "relaxed_in": "r²SCAN", "starting_structure": "a guess, made by putting other elements into another crystal's structure, and relaxing or resizing it with learned potentials"}, "values": {"sites": {"Mg": {"Vzz_1e21_V_per_m2": 1.66, "asymmetry": 0.11, "isotope": "25Mg", "quadrupole_coupling_size_MHz": 7.97, "highest_NQR_line_MHz": 2.38}, "Cu": {"Vzz_1e21_V_per_m2": 2.61, "asymmetry": 0.05, "Vzz_axis": "at 52° to its shortest bond (to P)", "isotope": "63Cu", "quadrupole_coupling_size_MHz": 13.9, "highest_NQR_line_MHz": 6.95}, "P": {"Vzz_1e21_V_per_m2": -9.15, "asymmetry": 0.91}}}, "ground_state": {"method": "r²SCAN", "program": "dft", "energy_above_hull_meV_per_atom": 70, "magnetic_order": "none"}, "notes_on_the_results": {"notes": ["Among the atoms of Cu, Vzz lies along 2 different directions.", "By Löwdin's projections, Cu's d orbitals hold 9.77 electrons, and dxy + dx²−y² − (dxz + dyz)/2 − dz² is −0.02, with z along the axis of Vzz. These counts move charge from anions to cations, so they compare only between sites with like neighbours, and to about 0.03 electron. A positive imbalance makes Vzz more positive, but uneven p orbitals, which aren't counted, often outweigh it.", "Where the asymmetry is near 1, Vzz's sign and axis say little.", "The remaining notes are on the crystal's structure and ground state.", "In r²SCAN, a gap as narrow as this crystal's is often half the real one, or less."]}, "run_times": {"this_property": ["r²SCAN single point with electric field gradients (14 atoms, 160 k-points): 9 s on 4 vCPUs (AMD EPYC).", "r²SCAN single point (14 atoms, 160 k-points): 17 s on 4 vCPUs (AMD EPYC).", "Together these used 1.7 vCPU-minutes."]}}